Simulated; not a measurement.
{"formula": "Ca2Ir2O7", "space_group": "Fd-3m", "property": "phonon-limited electrical resistivity", "method": {"name": "An attempt at harmonic phonons and their coupling to each spin's electrons by linear response in PBEsol, without spin–orbit coupling, and then at the Boltzmann equation with the spins held as they came out, whose result our own script scales to the converged plasma energies", "program": "dft"}, "notes": ["Magnons and disorder of the spins are left out. They add to the resistivity and mix the two spins' currents, the more so the nearer the ordering temperature is, which isn't calculated here. Spin–orbit coupling, which mixes the spins, is left out too, and may matter with Ir.", "These numbers are for spins that are held in order, which can itself make directions differ. If the real crystal orders only below 300 K, or not at all, then at 300 K its current isn't polarised, and any disordered moments may scatter more than the phonons do.", "It's in PBEsol since we don't run r²SCAN's linear response on magnets.", "The remaining notes are on the crystal's structure and ground state.", "Without a U, r²SCAN can turn an insulating oxide or halide with moments into a metal.", "r²SCAN can give a metal moments that are too large, or that the real one lacks, and can choose the wrong order."], "caution": "Some of these results are doubtful; see the notes after them.", "values": {"resistivity_300K_microohm_cm": null}, "structure": {"origin_choice": 2, "cell": {"a": 10.189}, "sites": [["Ca", "16c", 0, 0, 0], ["Ir", "16d", 0.5, 0.5, 0.5], ["O", "8a", 0.125, 0.125, 0.125], ["O", "48f", 0.4279, 0.125, 0.125]], "relaxed_in": "r²SCAN", "starting_structure": "a calculated one from the Alexandria database"}, "ground_state": {"method": "r²SCAN", "program": "dft", "energy_above_hull_meV_per_atom": 0, "magnetic_order": "ferromagnetic"}, "notes_on_the_results": {"notes": ["No value is given. Its moments change by 100% with the smearing and k-points of the linear response, so they are too fragile for it.", "The run's numbers follow all the same. They may be far off.", "The DFT code relaxed the crystal again in PBEsol, starting from the ground state's magnetic order, where its volume is 1.0% smaller. The moments within its atoms' spheres are 24% below the ground state's, and its net moment is 0.71 μB per formula unit, against the ground state's 0.91. Linear response gave its harmonic phonons and their coupling to each spin's electrons, on a mesh that stands for a supercell 14 Å wide.", "With the spins held as they came out, the Boltzmann equation gives a perfect crystal 222 μΩ cm from phonons at 300 K. The mean free path, weighted by the current, is 1.24 nm. That is so short that a real crystal's resistivity would begin to saturate.", "Carriers, in PBEsol: those of each spin have a plasma energy of 1.63 eV and 0.61 states per eV per atom, with λ = 1.45 and λ_tr = 1.38. λ_tr counts each collision by how much it turns the current.", "The two spins conduct alike along every direction, so the current isn't polarised.", "By Drude's formula, the resistivity is scaled from the plasma energies on the Fermi surface's mesh to the converged ones. On half as many points along each axis of that mesh, it differs by 18%. For a spin that carries much of the current, the density of states on the mesh for the Fermi surface is 5% below the converged one, so λ is probably about as much too low. The phonons' own mesh wasn't refined.", "The remaining notes are on the crystal's structure and ground state.", "The moments vanish in a run with spin–orbit coupling, so the magnetic order that is given may exist only without it."], "on_the_method": {"known_error": "It leaves out magnons and disorder of the spins, and in our tests it gave 0.24 to 0.79 times the measured resistivities of seven magnets that are ordered at 300 K, and Fe's current a polarisation of 21%, against 77% measured in a film (arXiv:2412.20531). Those runs had passed the checks that this one failed."}}, "run_times": {"this_property": ["PBEsol single point (22 atoms, 50 k-points, spin-polarised): 16 s on 4 vCPUs (AMD EPYC).", "PBEsol relaxation, 2 runs (22 atoms, spin-polarised): 18 s (5×5×5 k-mesh, 6 steps) and 18 s (7×7×7 k-mesh, 3 steps) on 16 vCPUs (AMD EPYC).", "PBEsol DFPT electron–phonon coupling with its ground state and Boltzmann resistivity (22 atoms, 4×4×4 k-mesh, 2×2×2 q-mesh, 12×12×12 fine k- and q-mesh, spin-polarised): 1.8 h on 60 vCPUs (Intel Xeon).", "Together these used 105 vCPU-hours."]}}